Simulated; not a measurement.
{"formula": "K2CoSe2", "space_group": "Ibam", "property": "infrared spectrum", "method": {"name": "r²SCAN+rVV10, from the harmonic vibrations at Γ and the Born charges, with those charges from Berry phases, and with the electronic permittivity in HSE06", "program": "dft", "known_error": "In our tests of r²SCAN on 200 measured infrared and Raman lines of 41 crystals, half of the frequencies were within 1.6% and nine in ten within 7%, soft ones worst, but no intensity was compared with a measurement; none of those tests was on a magnet."}, "notes": ["By symmetry, the optical modes are 4Ag + 5B1g + 3B2g + 3B3g, seen in Raman spectra alone; 2B1u + 4B2u + 4B3u, seen in infrared spectra alone; and 2Au, seen in neither.", "Only a few kinds of bond are examined in naming a mode's motion, so it may also stretch others.", "The lines are at their harmonic, transverse frequencies. Stability away from Γ wasn't calculated. Intensities are areas, averaged over directions and for a mole of the formula as it's written. A relative one has the largest as 100, and is null where symmetry forbids the line. Brackets give the direction of the field that is absorbed. Only the main shares of the kinetic energy are given.", "The remaining notes are on the crystal's structure and ground state.", "Without a U, the gap in r²SCAN+rVV10 of a compound with moments on an open d shell can be several times too narrow.", "r²SCAN+rVV10 can choose the wrong magnetic order, or give one to a crystal that really has none."], "caution": "Some of these results are doubtful; see the notes after them.", "structure": {"cell": {"a": 6.852, "b": 13.048, "c": 6.302}, "sites": [["K", "8j", 0.1692, 0.3551, 0], ["Co", "4a", 0, 0, 0.25], ["Se", "8j", 0.1871, 0.1033, 0]], "relaxed_in": "r²SCAN+rVV10", "starting_structure": "a calculated one from the Materials Project"}, "values": {"infrared_active_lines": 10, "strongest_line_cm-1": 212, "its_intensity_km_per_mol": 226, "total_intensity_km_per_mol": 579, "highest_polar_longitudinal_frequency_cm-1": 252, "lines": [{"frequency_cm-1": 64, "symmetry": "B1g", "relative_intensity": null, "raman_active": true, "kinetic_energy": "Se 96%"}, {"frequency_cm-1": 80, "symmetry": "Ag", "relative_intensity": null, "raman_active": true, "kinetic_energy": "Se 77%, K 23%"}, {"frequency_cm-1": 86, "symmetry": "B3u (∥ a)", "relative_intensity": 1, "raman_active": false, "kinetic_energy": "K 60%, Se 27%"}, {"frequency_cm-1": 87, "symmetry": "B3g", "relative_intensity": null, "raman_active": true, "kinetic_energy": "K 58%, Se 36%"}, {"frequency_cm-1": 91, "symmetry": "B2u (∥ b)", "relative_intensity": 0, "raman_active": false, "kinetic_energy": "Se 88%"}, {"frequency_cm-1": 94, "symmetry": "B1g", "relative_intensity": null, "raman_active": true, "kinetic_energy": "K 59%, Se 26%"}, {"frequency_cm-1": 98, "symmetry": "B2g", "relative_intensity": null, "raman_active": true, "kinetic_energy": "Se 62%, Co 34%"}, {"frequency_cm-1": 104, "symmetry": "B2u (∥ b)", "relative_intensity": 8, "raman_active": false, "kinetic_energy": "K 83%"}, {"frequency_cm-1": 105, "symmetry": "B3u (∥ a)", "relative_intensity": 16, "raman_active": false, "kinetic_energy": "Se 63%, K 37%"}, {"frequency_cm-1": 107, "symmetry": "B3g", "relative_intensity": null, "raman_active": true, "kinetic_energy": "K 36%, Co 35%, Se 29%"}, {"frequency_cm-1": 108, "symmetry": "B1u (∥ c)", "relative_intensity": 24, "raman_active": false, "kinetic_energy": "K 73%, Se 16%"}, {"frequency_cm-1": 111, "symmetry": "Au", "relative_intensity": null, "raman_active": false, "kinetic_energy": "K 90%"}, {"frequency_cm-1": 115, "symmetry": "Ag", "relative_intensity": null, "raman_active": true, "kinetic_energy": "K 87%"}, {"frequency_cm-1": 118, "symmetry": "B1g", "relative_intensity": null, "raman_active": true, "kinetic_energy": "K 69%, Se 16%"}, {"frequency_cm-1": 122, "symmetry": "B2g", "relative_intensity": null, "raman_active": true, "kinetic_energy": "K 90%"}, {"frequency_cm-1": 133, "symmetry": "B1g", "relative_intensity": null, "raman_active": true, "kinetic_energy": "K 66%, Se 27%"}, {"frequency_cm-1": 139, "symmetry": "B3u (∥ a)", "relative_intensity": 31, "raman_active": false, "kinetic_energy": "K 74%, Se 23%"}, {"frequency_cm-1": 141, "symmetry": "Ag", "relative_intensity": null, "raman_active": true, "kinetic_energy": "K 87%"}, {"frequency_cm-1": 147, "symmetry": "B2u (∥ b)", "relative_intensity": 29, "raman_active": false, "kinetic_energy": "K 83%, Se 15%"}, {"frequency_cm-1": 164, "symmetry": "Au", "relative_intensity": null, "raman_active": false, "kinetic_energy": "Se 90%"}, {"frequency_cm-1": 183, "symmetry": "Ag", "relative_intensity": null, "raman_active": true, "kinetic_energy": "Se 96%"}, {"frequency_cm-1": 191, "symmetry": "B3g", "relative_intensity": null, "raman_active": true, "kinetic_energy": "Co 60%, Se 35%", "motion": "stretches Co–Se"}, {"frequency_cm-1": 191, "symmetry": "B2g", "relative_intensity": null, "raman_active": true, "kinetic_energy": "Co 56%, Se 38%", "motion": "stretches Co–Se"}, {"frequency_cm-1": 212, "symmetry": "B1u (∥ c)", "relative_intensity": 100, "raman_active": false, "kinetic_energy": "Co 69%, Se 31%", "motion": "stretches Co–Se"}, {"frequency_cm-1": 220, "symmetry": "B3u (∥ a)", "relative_intensity": 19, "raman_active": false, "kinetic_energy": "Co 64%, Se 34%", "motion": "stretches Co–Se"}, {"frequency_cm-1": 224, "symmetry": "B2u (∥ b)", "relative_intensity": 27, "raman_active": false, "kinetic_energy": "Co 62%, Se 37%", "motion": "stretches Co–Se"}, {"frequency_cm-1": 240, "symmetry": "B1g", "relative_intensity": null, "raman_active": true, "kinetic_energy": "Co 63%, Se 35%", "motion": "stretches Co–Se"}]}, "ground_state": {"method": "r²SCAN+rVV10", "program": "dft", "energy_above_hull_meV_per_atom": 0, "magnetic_order": "antiferromagnetic"}, "notes_on_the_results": {"notes": ["Those differ slightly, which adds to the error of any difference between the runs, and can by itself fail a check.", "The field's k-mesh was a little too coarse. So HSE06's response is corrected by half of the change that PBEsol+U shows from that mesh to a converged one, since HSE06's electronic permittivity changed by about that share in our tests. Uncorrected, the mean electronic permittivity is 4.04. In our tests HSE06's electronic permittivity was 5% below the measured one in MnO, and 7 to 25% below PBEsol+U's in four oxides.", "The Born charges, as means over directions and each element's atoms, are 1.10 for K, 1.44 for Co and −1.82 for Se. A line's dipole needn't follow from the mean Born charges, since their principal values run from 0.90 to 2.47 for Co and from −2.26 to −1.07 for Se."]}, "run_times": {"this_property": ["r²SCAN+rVV10 finite-difference Γ-point phonons with their ground state (10 atoms, 48 k-points, spin-polarised): 2.8 min on 16 vCPUs (AMD EPYC).", "r²SCAN+rVV10 single point with Berry-phase polarisation, 11 runs (10 atoms, 5×5×5 k-mesh, spin-polarised): 14 to 81 s each on 16 vCPUs, summing to 6.4 min.", "HSE06 single point (10 atoms, 16 k-points, spin-polarised): 28 s on 16 vCPUs (AMD EPYC).", "HSE06 DFPT permittivity and Born charges with their ground state (10 atoms, 16 k-points, spin-polarised): 30 min on 32 vCPUs (AMD EPYC).", "PBEsol+U single point, 5 runs (10 atoms, spin-polarised): from 7 s (16 k-points, light settings) to 28 s (128 k-points) on 4 vCPUs (AMD EPYC), summing to 73 s.", "PBEsol+U search for the lowest filling of the orbitals, 2 runs (10 atoms, 16 k-points, spin-polarised, light settings): 9 to 27 s each on 4 vCPUs (AMD EPYC).", "PBEsol+U single point with band energies, 2 runs (10 atoms, 128 k-points, spin-polarised): 18 s (bands at 66 k-points) and 30 s (bands at 60 k-points) on 16 vCPUs.", "PBEsol+U single point with band energies (10 atoms, 128 k-points, bands at 15 k-points, spin-polarised): 31 s on 4 vCPUs (AMD EPYC).", "PBEsol+U DFPT permittivity and Born charges with their ground state (10 atoms, 16 k-points, spin-polarised): 3.9 min on 4 vCPUs (AMD EPYC).", "PBEsol+U DFPT permittivity and Born charges with their ground state (10 atoms, 48 k-points, further k-points of its own for the field's response, spin-polarised): 53 s on 16 vCPUs (AMD EPYC).", "Together these used 20 vCPU-hours."]}}